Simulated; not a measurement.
{"material": "amorphous SiO₂/largely crystalline HfO₂ with an oxide layer of 50% Al and 50% Lu", "family": "dipole layers between amorphous silica and largely crystalline hafnia", "design": {"dopant": "Al", "codopant": "Lu", "share": 50}, "added_cations_1e14_per_cm2": {"Al": 3.63, "Lu": 3.63}, "method": "Learned potentials made this structure. NEP89 quenched the two films, and PET-MAD relaxed them, and then, with every mass set to 25 u, melted the middle of the stack at 5000 K, held it at 3200 K for 4.5 ps, cooled it to 1400 K in 9 ps and then to 100 K, and relaxed it. r²SCAN at 500 eV (PAW, Γ point, dipole correction) then relaxed it for up to 12 steps, towards 0.12 eV/Å. Atoms tagged 0 stayed where the potentials put them, and those tagged 2 moved as one body. The undoped stacks' and crystalline oxides' values were calculated beforehand in the DFT code, with the same PAW files. A threshold shift is the vacuum step of a blank, which is the same stack with a layer of HfO₂, less this stack's.", "check_against_measurements": "This method missed its check: for six elements, differences between mean shifts were 0.32 V off, where 0.25 was allowed and predicting no change gives 0.44. That supports a large change's direction, and not its size. The other quantities are unchecked. Measured with Al alone, in other stacks: +40 mV for each 10¹⁴/cm² (Suarez-Segovia et al., IEEE Electron Device Letters), and +0.12 V for 0.56 nm of its oxide (Zheng et al., IEEE Transactions on Electron Devices, 2022). No measured shift was compared for Lu.", "limits": "There is no silicon channel, gate metal or fixed charge, and the layer was put at the interface by hand. The potentials have no explicit long-range electrostatics. PET-MAD's energies favour large dipoles more than r²SCAN's do, so it probably exaggerates differences between layers. The slab's free faces can set its gap. The melt's height is fixed by an assumed volume for each oxide, which the added thickness mostly repeats.", "note": "This is one small glass. Its step scatters from glass to glass by 0.6 to 1.2 V, depending on the layer, so only the mean of many is a prediction. A state's shares are as the DFT code divides it among the atoms, and another division would give other shares.", "zero_of_the_shifts": "The blank only adds HfO₂ to HfO₂, which should shift nothing, yet its vacuum step lies 0.26 ± 0.05 V from that of the stack with no layer, for an unknown cause. So the zero of these shifts is unsure by about that much, and those from the blank were mostly more negative than the measured ones. This layer's mean shift is negative from the blank and positive from the stack with no layer, so the calculation doesn't show which way it moves a threshold.", "threshold_shift_of_all_cells_V": {"mean": -0.135, "standard_error": 0.084, "cells": 128, "mean_from_the_stack_with_no_layer": 0.13}, "r2SCAN": {"vacuum_step_hafnia_less_silica_eV": -2.08, "slab_gap_eV": 3.982, "highest_filled_state_shares": {"Si": 0.02, "O": 0.89, "Hf": 0.02, "Lu": 0.07, "Al": 0.0}, "lowest_empty_state_shares": {"Si": 0.0, "O": 0.39, "Hf": 0.61, "Lu": 0.0, "Al": 0.0}, "threshold_shift_V": 0.707, "largest_force_left_eV_per_angstrom": 0.117, "dopants": {"Al": {"effective_coordination_number": 4.53, "oxygen_bond_angstrom": 1.823, "share_of_its_oxygens_on_Si": 0.21, "share_of_its_oxygens_on_Hf": 0.64}, "Lu": {"effective_coordination_number": 5.18, "oxygen_bond_angstrom": 2.206, "share_of_its_oxygens_on_Si": 0.47, "share_of_its_oxygens_on_Hf": 0.47}}, "Si_O_Si_bridges": 42, "oxygens_on_one_Si": 12, "O_O_bonds": 0}, "structure_from_the_learned_potentials": {"cell_angstrom": [10.5, 10.5, 28.0], "elements": "Si Si Si O Si O Si O O O O Si Si Si Si O O Si O Si Si O O Si O Si O O Si O O Si O Si O Si Si O Si Si Si O O O O O O O O Si O O O O Si O O O O O O O O O O O O O O O O O O Hf Hf O O O O O O O O O Hf O O O O O O O O Hf O O O Hf O Hf O O Hf O Hf Hf Hf O O O Hf O O Hf Hf O O Hf O O Hf Hf O O O Hf Hf O O Hf Hf O Hf O O O O Hf Hf O O Hf O O O Lu O Lu O O Al Lu O Lu O Al Al O O O O O O Al", "tags": "10111100011101110101110110100110100001000111000001010100100100000101011121111211211122212221211122121122112222222211222211212111121121211212122111111111111111111111", "positions_angstrom": [[4.406, 6.362, 10.445], [4.583, 10.281, 5.938], [4.324, 3.104, 10.274], [1.18, 0.187, 10.999], [8.564, 8.682, 12.835], [8.333, 3.697, 9.917], [7.96, 3.932, 8.324], [3.571, 0.845, 5.18], [2.392, 4.998, 7.442], [2.836, 2.511, 10.761], [5.723, 6.746, 9.513], [7.947, 6.704, 11.628], [2.43, 1.911, 5.697], [2.659, 0.856, 10.999], [6.264, 1.87, 12.432], [3.231, 0.388, 9.57], [4.439, 0.126, 7.541], [10.48, 2.47, 13.331], [9.932, 1.533, 7.196], [8.802, 2.349, 10.743], [0.431, 9.352, 11.476], [2.249, 6.523, 14.27], [4.771, 2.489, 8.719], [1.746, 8.078, 14.136], [5.299, 2.29, 11.248], [3.667, 1.329, 8.343], [3.072, 6.596, 9.552], [2.744, 3.464, 5.269], [8.448, 7.494, 6.495], [9.148, 7.108, 12.775], [3.478, 0.279, 12.27], [3.612, 7.319, 6.225], [0.969, 3.74, 13.592], [7.721, 10.218, 5.757], [0.664, 5.128, 5.576], [2.115, 6.365, 8.274], [6.062, 6.389, 7.964], [7.713, 1.779, 11.781], [2.249, 4.91, 5.817], [8.604, 1.15, 8.05], [9.87, 1.815, 5.593], [4.45, 4.686, 10.541], [0.078, 8.487, 10.145], [8.69, 6.653, 10.169], [9.361, 3.34, 5.255], [0.924, 1.578, 5.128], [7.606, 2.42, 7.865], [9.434, 7.773, 7.773], [8.337, 8.736, 5.455], [9.931, 7.301, 9.256], [4.711, 6.505, 7.104], [6.008, 0.435, 13.15], [7.852, 10.403, 7.369], [7.233, 8.229, 11.944], [9.651, 4.77, 5.999], [9.295, 4.494, 7.572], [0.62, 6.268, 8.904], [6.132, 10.405, 5.411], [3.072, 6.178, 5.169], [0.849, 1.131, 13.426], [4.128, 8.732, 5.639], [7.008, 7.414, 7.189], [8.808, 6.131, 5.665], [6.715, 4.896, 7.953], [2.352, 7.602, 7.235], [9.474, 9.77, 12.108], [8.712, 0.802, 5.013], [4.427, 7.286, 11.763], [2.51, 1.845, 7.324], [9.023, 1.151, 9.626], [7.046, 5.52, 12.193], [9.997, 2.694, 11.768], [8.683, 1.716, 22.913], [3.42, 6.811, 18.873], [8.389, 10.419, 18.749], [9.846, 10.467, 17.247], [9.755, 6.969, 17.342], [8.652, 3.467, 20.959], [1.781, 7.188, 17.765], [9.818, 5.18, 19.275], [0.998, 8.702, 22.987], [7.15, 8.64, 18.998], [7.285, 5.24, 18.97], [1.787, 9.982, 18.045], [4.807, 5.205, 21.443], [8.686, 8.709, 22.923], [8.65, 10.456, 20.967], [0.134, 5.154, 15.725], [5.927, 3.458, 21.147], [3.437, 1.709, 22.925], [8.655, 6.967, 20.958], [4.649, 1.827, 19.285], [0.682, 6.961, 21.158], [6.08, 5.267, 17.292], [4.932, 3.419, 17.282], [2.106, 5.139, 19.258], [3.438, 8.7, 22.913], [7.396, 6.958, 22.539], [2.164, 1.912, 18.891], [10.062, 5.213, 21.444], [7.814, 3.98, 16.888], [8.358, 5.069, 14.572], [7.391, 3.462, 22.539], [3.403, 6.938, 20.965], [8.326, 7.006, 18.844], [3.431, 0.116, 18.915], [10.063, 8.708, 21.456], [3.397, 10.462, 20.968], [3.398, 3.449, 20.959], [3.436, 5.196, 22.919], [10.063, 1.71, 21.451], [0.996, 1.711, 22.982], [0.993, 5.21, 22.977], [7.394, 10.46, 22.547], [5.853, 8.691, 17.147], [0.552, 8.262, 15.302], [0.675, 3.46, 21.161], [2.147, 10.456, 22.557], [6.247, 8.706, 22.971], [0.676, 10.458, 21.173], [8.537, 3.431, 18.762], [2.082, 4.614, 14.888], [6.242, 5.209, 22.968], [8.379, 8.938, 14.397], [8.683, 5.217, 22.91], [0.7, 5.354, 17.767], [3.355, 3.576, 18.736], [7.27, 6.981, 16.872], [7.273, 1.743, 18.551], [2.146, 6.952, 22.55], [0.437, 8.71, 17.368], [1.744, 1.491, 16.076], [4.806, 1.71, 21.449], [4.219, 8.687, 19.276], [6.244, 1.715, 22.972], [9.715, 1.646, 19.321], [9.8, 8.719, 19.215], [4.814, 8.704, 21.446], [0.667, 1.494, 17.615], [5.922, 10.459, 21.163], [2.346, 4.329, 16.934], [2.147, 3.456, 22.548], [5.928, 6.954, 21.148], [4.664, 5.179, 19.232], [5.987, 1.736, 15.866], [9.106, 6.922, 15.226], [3.536, 3.108, 14.592], [4.715, 9.022, 13.035], [4.855, 0.039, 17.528], [1.178, 8.454, 12.624], [5.704, 1.7, 17.66], [7.139, 0.155, 15.018], [9.347, 2.51, 14.542], [2.652, 0.982, 14.308], [6.235, 3.068, 13.572], [6.854, 4.746, 13.772], [5.168, 3.175, 15.242], [7.399, 10.024, 16.996], [4.731, 6.894, 17.312], [10.15, 3.308, 17.371], [2.946, 9.164, 14.372], [5.741, 4.892, 15.206], [5.691, 9.045, 15.16], [9.201, 3.887, 15.677]]}, "structure_after_r2SCAN": {"cell_angstrom": [10.5, 10.5, 28.0], "elements": "Si Si Si O Si O Si O O O O Si Si Si Si O O Si O Si Si O O Si O Si O O Si O O Si O Si O Si Si O Si Si Si O O O O O O O O Si O O O O Si O O O O O O O O O O O O O O O O O O Hf Hf O O O O O O O O O Hf O O O O O O O O Hf O O O Hf O Hf O O Hf O Hf Hf Hf O O O Hf O O Hf Hf O O Hf O O Hf Hf O O O Hf Hf O O Hf Hf O Hf O O O O Hf Hf O O Hf O O O Lu O Lu O O Al Lu O Lu O Al Al O O O O O O Al", "tags": "10111100011101110101110110100110100001000111000001010100100100000101011121111211211122212221211122121122112222222211222211212111121121211212122111111111111111111111", "positions_angstrom": [[4.415, 6.381, 10.422], [4.583, 10.281, 5.938], [4.342, 3.137, 10.23], [1.186, 0.267, 10.894], [8.59, 8.772, 12.676], [8.347, 3.7, 9.908], [7.96, 3.932, 8.324], [3.571, 0.845, 5.18], [2.392, 4.998, 7.442], [2.878, 2.537, 10.748], [5.736, 6.775, 9.506], [7.919, 6.807, 11.479], [2.43, 1.911, 5.697], [2.675, 0.893, 10.951], [6.332, 1.945, 12.327], [3.263, 0.377, 9.557], [4.439, 0.126, 7.541], [10.616, 2.524, 13.175], [9.932, 1.533, 7.196], [8.866, 2.353, 10.689], [0.467, 9.423, 11.359], [2.349, 6.631, 14.088], [4.771, 2.489, 8.719], [1.824, 8.172, 13.971], [5.389, 2.344, 11.139], [3.667, 1.329, 8.343], [3.077, 6.614, 9.544], [2.744, 3.464, 5.269], [8.448, 7.494, 6.495], [9.155, 7.198, 12.594], [3.527, 0.289, 12.175], [3.612, 7.319, 6.225], [1.053, 3.836, 13.382], [7.721, 10.218, 5.757], [0.664, 5.128, 5.576], [2.115, 6.365, 8.274], [6.062, 6.389, 7.964], [7.819, 1.808, 11.785], [2.249, 4.91, 5.817], [8.604, 1.15, 8.05], [9.87, 1.815, 5.593], [4.457, 4.714, 10.512], [0.094, 8.528, 10.065], [8.675, 6.684, 10.055], [9.361, 3.34, 5.255], [0.924, 1.578, 5.128], [7.606, 2.42, 7.865], [9.434, 7.773, 7.773], [8.337, 8.736, 5.455], [9.957, 7.313, 9.22], [4.711, 6.505, 7.104], [6.026, 0.53, 13.044], [7.852, 10.403, 7.369], [7.245, 8.35, 11.795], [9.651, 4.77, 5.999], [9.295, 4.494, 7.572], [0.629, 6.259, 8.912], [6.132, 10.405, 5.411], [3.072, 6.178, 5.169], [1.024, 1.216, 13.322], [4.128, 8.732, 5.639], [7.008, 7.414, 7.189], [8.808, 6.131, 5.665], [6.715, 4.896, 7.953], [2.352, 7.602, 7.235], [9.523, 9.863, 11.999], [8.712, 0.802, 5.013], [4.447, 7.289, 11.746], [2.51, 1.845, 7.324], [9.03, 1.128, 9.612], [6.994, 5.649, 12.034], [10.125, 2.684, 11.62], [8.735, 1.851, 22.622], [3.47, 6.942, 18.583], [8.445, 10.551, 18.486], [9.887, 10.598, 16.955], [9.814, 7.089, 17.097], [8.704, 3.602, 20.668], [1.83, 7.332, 17.507], [9.876, 5.309, 19.002], [1.05, 8.837, 22.696], [7.196, 8.761, 18.763], [7.338, 5.364, 18.721], [1.797, 10.112, 17.83], [4.859, 5.34, 21.152], [8.738, 8.844, 22.632], [8.702, 10.591, 20.676], [0.207, 5.266, 15.475], [5.979, 3.593, 20.856], [3.489, 1.844, 22.634], [8.708, 7.102, 20.667], [4.705, 1.952, 19.0], [0.734, 7.096, 20.867], [6.129, 5.405, 17.052], [5.002, 3.537, 17.022], [2.16, 5.272, 18.996], [3.49, 8.835, 22.622], [7.448, 7.093, 22.248], [2.205, 2.046, 18.673], [10.115, 5.348, 21.154], [7.893, 4.112, 16.634], [8.434, 5.137, 14.316], [7.443, 3.597, 22.248], [3.456, 7.073, 20.674], [8.372, 7.133, 18.575], [3.461, 0.256, 18.63], [10.115, 8.843, 21.165], [3.449, 10.596, 20.678], [3.45, 3.584, 20.668], [3.488, 5.331, 22.628], [10.115, 1.845, 21.16], [1.048, 1.846, 22.691], [1.045, 5.345, 22.686], [7.446, 10.595, 22.256], [5.884, 8.824, 16.924], [0.593, 8.348, 15.079], [0.727, 3.595, 20.87], [2.2, 10.591, 22.266], [6.299, 8.841, 22.68], [0.728, 10.592, 20.882], [8.599, 3.56, 18.485], [2.179, 4.723, 14.644], [6.294, 5.344, 22.678], [8.423, 9.007, 14.239], [8.735, 5.352, 22.619], [0.761, 5.496, 17.506], [3.397, 3.7, 18.454], [7.325, 7.106, 16.631], [7.328, 1.879, 18.303], [2.198, 7.087, 22.259], [0.476, 8.838, 17.113], [1.925, 1.624, 15.932], [4.858, 1.845, 21.158], [4.281, 8.822, 18.972], [6.296, 1.85, 22.681], [9.772, 1.768, 19.052], [9.845, 8.854, 18.944], [4.866, 8.839, 21.156], [0.724, 1.608, 17.378], [5.974, 10.594, 20.872], [2.432, 4.47, 16.686], [2.199, 3.591, 22.257], [5.98, 7.089, 20.858], [4.717, 5.306, 18.943], [6.068, 1.849, 15.641], [9.151, 6.995, 15.005], [3.628, 3.221, 14.373], [4.797, 9.079, 12.907], [4.866, 0.18, 17.23], [1.254, 8.529, 12.471], [5.759, 1.816, 17.414], [7.287, 0.3, 14.813], [9.464, 2.564, 14.368], [2.845, 1.068, 14.186], [6.305, 3.173, 13.421], [6.898, 4.849, 13.578], [5.247, 3.302, 15.047], [7.415, 10.171, 16.789], [4.779, 7.018, 17.036], [10.228, 3.429, 17.118], [3.022, 9.234, 14.271], [5.791, 5.034, 14.989], [5.782, 9.155, 14.953], [9.29, 3.987, 15.432]]}, "run_times": ["melt and quench of 2 cells with the learned potential PET-MAD, 64 runs (164 atoms): 1,995 to 9,779 s each on 4 vCPUs (AMD EPYC, Intel Xeon).", "r²SCAN relaxation, 128 runs (164 atoms): 112 to 1,323 s each on 16 vCPUs (AMD EPYC, Intel Xeon).", "HSE06 single point, 4 runs (164 atoms): 465 to 847 s each on 16 vCPUs (AMD EPYC, Intel Xeon)."]}